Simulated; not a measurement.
{"formula": "LiMnPO4", "space_group": "Pnma", "property": "relaxed structure and ground state", "method": {"name": "PBE+U (U = 3.9 eV on Mn)", "program": "dft", "in_general": "The crystal is relaxed with density functional theory in a plane-wave PAW code, using PBE+U, with spin. That is PBE, a GGA functional, with Dudarev's U of 2.4 eV on V, 2.8 eV on Cr, 3.9 eV on Mn, 3.5 eV on Fe, 3.32 eV on Co, 6.2 eV on Ni, 4.38 eV on Mo and 6.2 eV on W. DFT starts from a learned potential's guess (PET-MAD or PET-OMat) where that lies near the starting structure, and from the starting structure too where the guess goes far. A few collinear magnetic orders are tried wherever a moment survives, and the relaxation keeps the starting symmetry unless such an order, or an order of the orbitals, lowers it. All this is at 0 K, for perfectly ordered crystals, without zero-point energy, spin–orbit coupling or long-range dispersion forces. Each U acts on the metal's d orbitals, made orthogonal to its neighbours' orbitals. The values are those that Wang et al. use (2021, Sci. Rep. 11, 15496), but we refitted V's, Cr's and Fe's to measured enthalpies, since theirs act on other orbitals and are too strong on these. With a U the d electrons can settle in several states. So where a magnetic ion's electrons have a choice of orbitals, or a magnet has little or no gap, the DFT code searches for the lowest state within the cell. Where its orbitals have less symmetry than the crystal, the atoms are free to follow.", "caveats": ["The reference energies of O₂, F₂, Cl₂ and each metal with a U, and most values of U, were fitted to measured formation enthalpies, which may have included this crystal's."]}, "values": {"volume_Å3_per_atom": 11.24, "density_g_per_cm3": 3.31, "formation_energy_eV_per_atom": -2.553, "band_gap_eV": 4.06, "least_direct_gap_eV": 4.26, "magnetic_order": "antiferromagnetic", "net_spin_moment_μB_per_formula_unit": 0.0, "largest_atomic_spin_moment_μB": 4.26}, "structure": {"cell": {"a": 10.609, "b": 6.182, "c": 4.797}, "sites": [["Li", "4a", 0, 0, 0], ["Mn", "4c", 0.2181, 0.25, 0.4716], ["P", "4c", 0.4085, 0.25, 0.9079], ["O", "4c", 0.0447, 0.25, 0.7141], ["O", "4c", 0.4042, 0.25, 0.2284], ["O", "8d", 0.1603, 0.5494, 0.2747]], "relaxed_in": "PBE+U (U = 3.9 eV on Mn)", "starting_structure": "a measured one from the Crystallography Open Database", "before_relaxation": {"space_group": "Pnma", "cell": {"a": 10.46, "b": 6.1, "c": 4.744}, "sites": [["Li", "4a", 0, 0, 0], ["Mn", "4c", 0.2183, 0.25, 0.4719], ["P", "4c", 0.4077, 0.25, 0.9081], ["O", "4c", 0.0439, 0.25, 0.7073], ["O", "4c", 0.4032, 0.25, 0.2336], ["O", "8d", 0.1609, 0.5492, 0.2781]]}}, "measured": ["Measured at an unlisted temperature: a = 10.460 Å, b = 6.100 Å and c = 4.744 Å (Geller and Durand, Acta Crystallographica, 1960; COD 9011037). The relaxed volume is 3.9% larger. In the measured cell, the relaxed fractional coordinates put every atom within 0.04 Å of its measured place."], "notes_on_the_results": {"notes": ["Relaxed LiMnPO₄: space group Pnma, 28 atoms in the primitive cell, 11.24 Å³ per atom, 3.31 g/cm³", "Neighbours: Li has 6 O (2 at 2.12, 2 at 2.17 and 2 at 2.26 Å) [LiO₆ octahedron, angles 71 to 109°]. Mn has 6 O at 2.17 to 2.31 Å [MnO₆ octahedron, angles 65 to 117°]. P has 4 O (1 at 1.54, 1 at 1.56 and 2 at 1.57 Å). O1 has 1 P at 1.56 Å, 2 Li at 2.12 Å and 1 Mn at 2.18 Å. O2 has 1 P at 1.54 Å, 2 Li at 2.26 Å and 1 Mn at 2.29 Å. O3 has 1 P at 1.57 Å, 2 Mn at 2.17 and 2.31 Å and 1 Li at 2.17 Å. The shortest Li–Li distance is 3.09 Å, Li–Mn 3.37 Å and Mn–Mn 3.97 Å.", "Formation energy: −2.553 eV per atom, from bcc Li (space group Im-3m), Mn's fitted energy, black P (space group Cmce; measured enthalpies usually start from red P or else from white P, which lies higher) and O₂'s fitted energy.", "Magnetism: antiferromagnetic, with no net moment. Spins are opposed in all of the Mn–Mn pairs at 3.97 Å and in none at 4.80 Å. The spins form alternating (010) layers, 3.1 Å apart. The moments within atomic spheres, whose radii are about 0.4 of each atom's shortest bond and so grow with it, are Mn ±4.26 μB.", "This is the lowest state found from 15 collinear starts. On the structure relaxed from parallel spins, rougher runs with fewer k-points give the states these energies in meV per Mn, by the share of Mn–Mn pairs that are opposed: this order (all at 3.97 Å, none at 4.80 Å and all at 5.57 Å), −10.8; all at 3.97 Å, none at 4.80 Å and none at 5.57 Å, −9.5; half at 3.97 Å, all at 4.80 Å and all at 5.57 Å, −6.6; half at 3.97 Å, none at 4.80 Å and half at 5.57 Å, −6.4; parallel, 0. With the full k-points, and relaxed only where that promised a gain, this state lies 10.8 meV per Mn below parallel spins. Relaxing this order promised next to no gain, so its structure is the one to which the parallel start relaxed. The list leaves out further states, from −6.4 up.", "Occupations of the d shells' natural orbitals, out of 1 for each spin, with U = 3.9 eV on Mn: Mn, majority 1.00 × 3, 0.99 × 2 and minority 0.08, 0.07, 0.03, 0.02 × 2.", "Band gap (PBE+U): 4.06 eV, indirect, from the zone-boundary point k = (0, 0.5, 0.5) to Γ. The least direct gap is 4.26 eV, at a point near k = (0, 0.04, 0). Here k is in the reciprocal axes of the conventional cell."]}, "run_times": {"this_calculation": ["The learned potential PET-OMat, first guess at the structure, which DFT may not use (28 atoms): 9 s on 4 vCPUs (AMD EPYC).", "PBE+U single point, 11 runs (spin-polarised): from 11 s (28 atoms, 24 k-points, light settings) to 30 s (56 atoms, 12 k-points, light settings) on 4 vCPUs (AMD EPYC), summing to 2.8 min.", "PBE+U single point, 11 runs (spin-polarised): from 6 s (56 atoms, 12 k-points, light settings) to 34 s (28 atoms, 120 k-points) on 16 vCPUs, summing to 2.0 min.", "PBE+U relaxation (28 atoms, 36 k-points, spin-polarised, 7 steps): 11 s on 16 vCPUs (AMD EPYC).", "PBE+U single point with band energies, 5 runs (28 atoms, 120 k-points, spin-polarised): from 20 s (bands at 15 k-points) to 38 s (bands at 5 k-points) on 16 vCPUs, summing to 2.3 min.", "Together these used 84 vCPU-minutes."]}}